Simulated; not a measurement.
{"formula": "K2BaSb2O7", "space_group": "I4/mmm", "property": "Bader charges", "method": {"name": "r²SCAN, with Bader's analysis of the density", "program": "our DFT code", "known_error": "In our tests on over 100 crystals, our DFT code's and VASP's mean charges of an element differed by 0.01 e in the median, and by about 0.3 e at most, in perchlorates, where our DFT code's match a calculation with all the electrons."}, "notes": ["Sites are numbered by element in the order of the structure's list, and are given only where an element's atoms differ by 0.05 e or more.", "A Bader charge is not an oxidation state: in a salt it's usually smaller, and in an alloy it also counts how the atoms share the space.", "Our own script averages the atoms' charges, and gives any maximum of the density on a bond between two like atoms of a non-metal or metalloid to those atoms.", "The values leave out spin–orbit coupling."], "values": {"mean_charges_e": {"K": 0.85, "Ba": 1.58, "Sb": 3.03, "O": -1.33}, "charges_of_unlike_sites_e": {"O1": -1.34, "O2": -1.3, "O3": -1.35}, "mean_basin_volumes_Å3": {"K": 19.2, "Ba": 19.8, "Sb": 9.2, "O": 14.2}}, "structure": {"cell": {"a": 4.027, "c": 21.717}, "sites": [["K", "4e", 0, 0, 0.1942], ["Ba", "2a", 0, 0, 0], ["Sb", "4e", 0, 0, 0.4028], ["O", "2b", 0, 0, 0.5], ["O", "4e", 0, 0, 0.3163], ["O", "8g", 0, 0.5, 0.0882]], "relaxed_in": "r²SCAN", "starting_structure": "a calculated one, made by putting other elements into a structure from the Materials Project or the Crystallography Open Database and relaxing it with the learned potential PET-OMat"}, "ground_state": {"method": "r²SCAN", "program": "our DFT code", "energy_above_hull_meV_per_atom": 44, "magnetic_order": "none"}, "notes_on_the_results": {"notes": ["The remaining notes are on the crystal's structure and ground state.", "At its size, the gap in r²SCAN is typically 20 to 40% too narrow, by our tests, and can be under half the real one."]}, "run_times": {"this_property": ["Our DFT code, r²SCAN single point with Bader charges (12 atoms, 243 k-points): 9 s on 4 vCPUs (AMD EPYC)."]}}